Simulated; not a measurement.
{"formula": "BaLuGe4N7", "space_group": "P6_3mc", "property": "spin–orbit splittings at the band edges", "method": {"name": "r²SCAN with spin–orbit coupling", "program": "dft", "known_error": "In our tests on 11 semiconductors with no atom heavier than tellurium, r²SCAN's split-off energies were typically 5% under the measured ones (in Carrier and Wei, arXiv:cond-mat/0403409), while its gaps are usually too narrow, and its spin splittings have had only one test against measurement (Sakano et al., arXiv:1205.3005)."}, "notes": ["The bands, and so the gap, were made self-consistent with spin–orbit coupling, with no atom moved.", "The remaining notes are on the crystal's structure and ground state.", "The gap in r²SCAN is typically 20 to 30% too narrow, by our tests."], "structure": {"cell": {"a": 6.245, "c": 10.192}, "sites": [["Ba", "2b", "1/3", "2/3", 0], ["Lu", "2b", "1/3", "2/3", 0.3733], ["Ge", "2a", 0, 0, 0.4476], ["Ge", "6c", 0.1735, 0.8265, 0.6836], ["N", "2a", 0, 0, 0.2555], ["N", "6c", 0.1597, 0.8403, 0.5043], ["N", "6c", 0.4947, 0.5053, 0.7425]], "relaxed_in": "r²SCAN", "starting_structure": "a guess, made by putting other elements into another crystal's structure, and relaxing or resizing it with learned potentials"}, "values": {"r²SCAN_gap_without_the_coupling_eV": 2.11, "r²SCAN_gap_with_the_coupling_eV": 2.1, "valence_top_at": "M", "conduction_bottom_at": "Γ", "valence_spin_splitting_meV": 0, "valence_spin_splitting_coefficient_α_eV_Å": "under 0.05", "conduction_spin_splitting_meV": 0, "conduction_spin_splitting_coefficient_α_eV_Å": "under 0.05"}, "ground_state": {"method": "r²SCAN", "program": "dft", "energy_above_hull_meV_per_atom": 0, "magnetic_order": "none"}, "notes_on_the_results": {"notes": ["Without the coupling, neither edge is a threefold level that lies clear of the other bands, so no split-off energy is given.", "Spins at the valence edge: the band's two branches lie within 1 meV of each other. Near M they have no splitting that is linear in k, or one with a coefficient under 0.05 eV Å. The fit gives about 0.017, which is too small to be resolved here.", "Spins at the conduction edge: the band's two branches lie within 1 meV of each other. Near Γ they have no splitting that is linear in k, or one with a coefficient under 0.05 eV Å. The fit gives about 0.037, which is too small to be resolved here."]}, "run_times": {"this_property": ["r²SCAN+SOC single point with band energies (26 atoms, 48 k-points, with a search for the band edges over many further k-points): 2.3 min on 16 vCPUs (Intel Xeon)."]}}